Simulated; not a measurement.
{"step": "SiHN(CH3)2* → N(CH3)2* + SiH*", "face": "TaSi₂(10-12)", "about": "Part of a network of reactions for the thermal atomic layer deposition of TaSi2 on itself. The slab was cut from the crystal at rev-vdW-DF2's lattice (a = 4.800, c = 6.586 Å), and is 7.6 Å thick, with its lowest 52% of atoms held and Si outermost. In rev-vdW-DF2 it had the lowest surface energy of 24 endings of 6 low-index faces that aren't polar, each in its smallest cell, at chemical potentials midway between those of the film's equilibria with its two neighbouring solids. In rev-vdW-DF2's tests of this slab with Cl, CO and an adatom, a finer k-mesh than the energies' moved an energy of adsorption by up to 0.009 eV (0.6%), a wider cell (where the site was the same) by 0.01 eV (0.7%), and more held layers by 0.06 eV (3.8%), where the percentages are of those energies' mean size.", "method": "Plane-wave PAW DFT in our DFT code. rev-vdW-DF2 made the structures and vibrations, from starts that learned potentials proposed, and r²SCAN+rVV10, optB88-vdW and RPBE are single points on those structures. optB88-vdW is close kin to rev-vdW-DF2, so their agreement shows little, and RPBE has no dispersion, so it binds large fragments too weakly. A star marks what is adsorbed. Each fragment is alone in its cell on a clean face, where a film that grows is crowded and rough. Energies are electronic, with no zero-point energy unless they say so. The slab is Ta27Si60, with its lowest 45 atoms held, in a cell of 1.53 nm² by 25 Å, with a dipole correction. Its k-mesh is 2×2 shifted for structures and 3×3 shifted for energies, which are extrapolated from a Gaussian smearing of 0.2 eV. Each energy had a search for lower electronic states. rev-vdW-DF2's also tested for a magnet, and the other methods have spin only where it found one. Wavenumbers are with the slab held still, so by the reduced mass the stretch of a bond to one of its atoms is too low, by up to about half where that atom is much the lighter. Reactants and products are each at their lowest found, and apart, from runs that aren't among those timed here. Atoms count as bonded within 1.22 times the sum of their covalent radii plus 0.1 Å, and hollows of different stacking aren't told apart.", "search": "The learned potential PET-MAD began 18 scans and 40 guesses with the bonds half made, and refined the lowest, which it also tried at 24 other places. Another learned potential climbed from 32 copies of the lowest tops. DFT tried 3 of the lowest paths, and a lower one may exist. Moves between sites and conformers are taken to be faster than the step. One calculator jumped between all these structures, which is the likely cause of any warning on its trajectory's energy.", "known_errors": ["Against 15 barriers of small molecules on Ru, Rh, Ir and NiAl, derived from measurements (three are those of functionals that match molecular beams, one of them RPBE), the mean absolute error was 0.41 eV (46% of the mean size) in rev-vdW-DF2, 0.50 (55%) in r²SCAN+rVV10, 0.35 (39%) in optB88-vdW and 0.16 (18%) in RPBE. On average rev-vdW-DF2 put the 7 from the gas 0.56 eV (77%) too low, the 5 splittings on the surface 0.29 eV (31%) too low and the 3 recombinations 0.28 eV (22%) too high. In rev-vdW-DF2, 29 differences between them of over 0.2 eV (0.87 on average) were 58% off, and 86% had the right sign. So rev-vdW-DF2 missed our pass mark (0.2 eV and 25%, with differences under 50% off and 85% right in sign). RPBE met it. Trends between faces are barely tested. No measured case had a halogen, a precursor or a large ligand, or was on Mo or a silicide.", "A random 162 steps were searched again on PET-MAD alone, about three times as hard and from another seed. In rev-vdW-DF2 its top was over 0.1 eV lower (about 14% of a typical barrier) in 24, and that much higher in 11. Only 10 of the lower ones were converged saddles that lead to the products, and those were at most 0.5 eV lower.", "As a test of the program alone, VASP made r²SCAN+rVV10 single points on the same structures for 1099 steps of smaller fragments without spin. Its barriers differed from our DFT code's by a mean 0.004 eV (0.6% of their mean size), and by at most 0.03."], "outcome": "The top is a saddle that was converged on DFT's forces, with a negative curvature along its mode. DFT relaxations from its two sides gave the structures before and after it. Those could stop at 0.05 eV/Å, so either may be a shelf and no true minimum.", "top_above_the_reactants_eV": {"rev-vdW-DF2": 0.3, "r²SCAN+rVV10": 0.33, "optB88-vdW": 0.27, "RPBE": 0.23, "range": "0.10 eV, 35% of their mean size (0.06 eV without RPBE)"}, "reaction_energy_eV": {"rev-vdW-DF2": -0.31, "r²SCAN+rVV10": -0.36, "optB88-vdW": -0.31, "RPBE": -0.26, "range": "0.10 eV, 32% of their mean size (0.05 eV without RPBE)", "signs": "agree"}, "rates": {"about": "By transition-state theory, at kT/h over the highest in free energy of the top and the two sides, with no tunnelling, diffusion or count of equivalent paths. Where two fragments meet, a constant is per site, and is to be multiplied by both coverages. The adsorbate's atoms vibrate harmonically on a rigid slab, with imaginary modes and those under 50 cm⁻¹ raised to that, which understates the entropy of what is loosely bound.", "°C": [200, 300, 400], "forward": {"rev-vdW-DF2_zero_point_change_to_the_top_eV": -0.04, "rev-vdW-DF2_prefactor_over_the_top_at_300_°C_per_s": "8.0e+12", "log10_rate_constant_per_s": {"rev-vdW-DF2": [10.0, 10.6, 11.0], "r²SCAN+rVV10": [9.8, 10.4, 10.8], "optB88-vdW": [10.3, 10.8, 11.2], "RPBE": [10.8, 11.2, 11.5], "range": [1.0, 0.8, 0.7], "range_without_RPBE": [0.5, 0.4, 0.4]}}, "backward": {"rev-vdW-DF2_zero_point_change_to_the_top_eV": -0.03, "rev-vdW-DF2_prefactor_over_the_top_at_300_°C_per_s": "1.2e+13", "log10_rate_constant_per_s": {"rev-vdW-DF2": [6.8, 7.9, 8.7], "r²SCAN+rVV10": [6.0, 7.2, 8.1], "optB88-vdW": [7.1, 8.2, 8.9], "RPBE": [8.1, 9.0, 9.6], "range": [2.1, 1.8, 1.5], "range_without_RPBE": [1.1, 1.0, 0.8]}}}, "in_rev-vdW-DF2": {"apart": {"SiHN(CH3)2*": "N to 1 Si; Si to 1 Si and 2 Ta", "N(CH3)2*": "N to 1 Si and 1 Ta", "SiH*": "Si to 2 Si and 2 Ta"}, "along_the_path": {"before": {"eV_against_the_top_on_the_structures_mesh": -0.07, "parting_N5–Si10_Å": 2.02, "bonded": "N to 1 Si; Si to 2 Si and 2 Ta"}, "top": {"eV_against_the_top_on_the_structures_mesh": 0.0, "parting_N5–Si10_Å": 2.46, "bonded": "N to 1 Si; Si to 2 Si and 2 Ta"}, "after": {"eV_against_the_top_on_the_structures_mesh": -0.08, "parting_N5–Si10_Å": 3.15, "bonded": "N to 1 Si; Si to 2 Si and 2 Ta"}}, "at_the_top": {"bonds_to_the_slab_Å": {"N5–Si(s)": [1.82], "Si10–Ta(s)": [2.57, 2.64], "Si10–Si(s)": [2.64, 2.72]}, "own_bonds_Å": {"C1–N5": 1.47, "N5–C6": 1.47, "Si10–H11": 1.5}, "bader_charge_e": -0.76, "bader_charges_e": {"C1": 0.32, "N5": -1.38, "C6": 0.3, "Si10": 0.55}, "work_function_eV": {"clean": 4.94, "with_it": 4.45}, "d_band_centre_of_the_bonded_atoms_when_clean_eV": 0.62, "largest_move_of_a_slab_atom_Å": 0.1, "wavenumbers_cm-1": "95i 91 116 134 195 226 241 279 293 295 350 479 506 677 899 1023 1067 1119 1123 1214 1380 1404 1413 1428 1432 1447 2098 2892 2897 2954 2961 2985 3001", "structure_Å": "C1 0.00 0.00 2.23; H2 0.45 -0.15 3.23; H3 -1.06 0.30 2.37; H4 0.02 -0.96 1.69; N5 0.75 1.02 1.50; C6 0.75 2.29 2.24; H7 1.18 2.14 3.24; H8 1.35 3.04 1.71; H9 -0.28 2.68 2.35; Si10 3.13 0.79 0.95; H11 3.34 1.02 2.41; Si(s) 0.75 1.13 -0.32; Ta(s) 3.07 2.20 -1.21; Ta(s) 4.46 -0.72 -0.76; Si(s) 5.46 1.67 0.07"}}, "run_times": ["a search for a fragment's poses with the learned potential PET-MAD (98 atoms): 704 s on 16 vCPUs (AMD EPYC).", "a search for a step's saddles with the learned potential PET-MAD (98 atoms): 850 s on 16 vCPUs (AMD EPYC).", "rev-vdW-DF2 search for a saddle and its ends in our DFT code, with the learned potential PET-MAD choosing the steps, 2 runs (98 atoms): 604 to 631 s each on 16 vCPUs (AMD EPYC).", "rev-vdW-DF2 relaxation of a slab in our DFT code (87 atoms): 36 s on 16 vCPUs (AMD EPYC).", "rev-vdW-DF2 single point on a slab in our DFT code, with a search for lower electronic states, 3 runs (87 to 98 atoms): 24 to 786 s each on 16 vCPUs (AMD EPYC, Intel Xeon).", "r²SCAN+rVV10 single point on a slab in our DFT code, with a search for lower electronic states, 2 runs (87 to 98 atoms): 135 to 324 s each on 16 vCPUs (AMD EPYC, Intel Xeon).", "optB88-vdW single point on a slab in our DFT code, with a search for lower electronic states, 2 runs (87 to 98 atoms): 43 to 178 s each on 16 vCPUs (AMD EPYC, Intel Xeon).", "RPBE single point on a slab in our DFT code, with a search for lower electronic states, 2 runs (87 to 98 atoms): 48 to 138 s each on 16 vCPUs (AMD EPYC, Intel Xeon).", "searches for saddles and their ends with a learned potential, and not DFT (98 atoms): 10 s on one shared H100.", "rev-vdW-DF2 force constants of an adsorbate by finite differences in our DFT code, 2 runs (98 atoms): 922 to 945 s each on 16 vCPUs (AMD EPYC, Intel Xeon)."]}